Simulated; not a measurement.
{"formula": "LiTlTc2O8", "space_group": "C2/m", "property": "spin–orbit splittings at the band edges", "method": {"name": "r²SCAN with spin–orbit coupling", "program": "dft", "known_error": "In our tests on 11 semiconductors with no atom heavier than tellurium, r²SCAN's split-off energies were typically 5% under the measured ones (in Carrier and Wei, arXiv:cond-mat/0403409), while its gaps are usually too narrow, and its spin splittings have had only one test against measurement (Sakano et al., arXiv:1205.3005)."}, "notes": ["The bands, and so the gap, were made self-consistent with spin–orbit coupling, with no atom moved.", "The crystal has an inversion, which with time reversal keeps every level twofold, so no band's spins are split.", "Coordinates of k are in the reciprocal axes of the conventional cell.", "The remaining notes are on the crystal's structure and ground state.", "The gap in r²SCAN is typically 20 to 30% too narrow, by our tests."], "values": {"r²SCAN_gap_without_the_coupling_eV": 3.03, "r²SCAN_gap_with_the_coupling_eV": 3.01, "valence_top_at": "zone-boundary point k = (1, 0, −0.5)", "conduction_bottom_at": "zone-boundary point k = (1, 0, 0)", "valence_spin_splitting_meV": 0, "valence_spin_splitting_coefficient_α_eV_Å": 0, "conduction_spin_splitting_meV": 0, "conduction_spin_splitting_coefficient_α_eV_Å": 0}, "structure": {"cell": {"a": 8.779, "b": 5.864, "c": 7.832, "beta": 96.57}, "sites": [["Li", "2a", 0, 0, 0], ["Tl", "2c", 0, 0, 0.5], ["Tc", "4i", 0.3809, 0, 0.2096], ["O", "4i", 0.232, 0, 0.0504], ["O", "4i", 0.3165, 0, 0.4082], ["O", "8j", 0.0094, 0.2593, 0.8075]], "relaxed_in": "r²SCAN", "starting_structure": "a calculated one from the Alexandria database"}, "ground_state": {"method": "r²SCAN", "program": "dft", "energy_above_hull_meV_per_atom": 10, "magnetic_order": "none"}, "notes_on_the_results": {"notes": ["Without the coupling, neither edge is a threefold level that lies clear of the other bands, so no split-off energy is given."]}, "run_times": {"this_property": ["r²SCAN+SOC single point with band energies (12 atoms, 48 k-points, with a search for the band edges over many further k-points): 15 s on 16 vCPUs (Intel Xeon)."]}}